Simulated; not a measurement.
{"formula": "KTlGeS3", "space_group": "C2/m", "property": "Bader charges", "method": {"name": "r²SCAN+rVV10, with Bader's analysis of the density", "program": "our DFT code", "known_error": "In our tests on over 100 crystals, our DFT code's and VASP's mean charges of an element differed by 0.01 e in the median, and by about 0.3 e at most, in perchlorates, where our DFT code's match a calculation with all the electrons."}, "notes": ["Sites are numbered by element in the order of the structure's list, and are given only where an element's atoms differ by 0.05 e or more.", "A Bader charge is not an oxidation state: in a salt it's usually smaller, and in an alloy it also counts how the atoms share the space.", "Our own script averages the atoms' charges, and gives any maximum of the density on a bond between two like atoms of a non-metal or metalloid to those atoms.", "The values leave out spin–orbit coupling.", "The remaining notes are on the crystal's structure and ground state.", "The gap in r²SCAN+rVV10 is typically 20 to 30% too narrow, by our tests."], "values": {"mean_charges_e": {"K": 0.85, "Tl": 0.61, "Ge": 1.4, "S": -0.95}, "charges_of_unlike_sites_e": {"S1": -0.9, "S2": -0.96, "S3": -1.0}, "mean_basin_volumes_Å3": {"K": 22.2, "Tl": 30.4, "Ge": 12.8, "S": 32.4}}, "structure": {"cell": {"a": 12.674, "b": 6.643, "c": 9.235, "beta": 123.27}, "sites": [["K", "4i", 0.2, 0, 0.8241], ["Tl", "4i", 0.4009, 0, 0.6109], ["Ge", "4i", 0.1161, 0, 0.1879], ["S", "4g", 0, 0.2523, 0], ["S", "4i", 0.1063, 0, 0.4147], ["S", "4i", 0.3045, 0, 0.235]], "relaxed_in": "r²SCAN+rVV10", "starting_structure": "a calculated one, made by putting other elements into a structure from the Materials Project or the Crystallography Open Database and relaxing it with the learned potential PET-OMat"}, "ground_state": {"method": "r²SCAN+rVV10", "program": "our DFT code", "energy_above_hull_meV_per_atom": 0, "magnetic_order": "none"}, "run_times": {"this_property": ["Our DFT code, r²SCAN+rVV10 single point with Bader charges (12 atoms, 120 k-points): 15 s on 16 vCPUs (Intel Xeon)."]}}